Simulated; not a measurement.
{"formula": "HfZr2Ni3PdAs4", "space_group": "Pm", "property": "Seebeck coefficient against doping and temperature", "of": {"carriers": "electrons"}, "method": {"name": "Boltzmann equation at a constant relaxation time, on r²SCAN's bands with spin–orbit coupling", "program": "The DFT code and BoltzTraP2 26.3.1", "known_error": "In our tests on six undoped semimetals at 300 K, it had the wrong sign in four, and missed the measured coefficients by 9 to 177 μV/K. In later tests with the DFT code on ScAs and WSi₂, whose bands overlap by over 1 eV, it had the right signs, and missed their small coefficients by up to 7 μV/K. Our only test on a doped crystal whose bands overlap by over 0.1 eV in r²SCAN was Cu₃SbSe₄, which is really a semiconductor, and there it missed measured coefficients by up to 340 μV/K."}, "notes": ["BoltzTraP2 interpolated the bands from 649 k-points that symmetry leaves distinct, and misses further points near the edges by about 1 meV.", "Each mass is that of one parabolic band with as many electrons and the same conductivity or Seebeck coefficient. Those are of the electrons alone, and count the undoped crystal's own among them.", "The values without an axis are for grains of all orientations side by side. In so low a symmetry the axes are the conductivity's principal ones, which are found anew at each doping and temperature.", "While one sign of carrier conducts, the coefficient depends on how the relaxation time changes with energy, and not on its length. The second set of values has scattering in proportion to the density of states, which in doped crystals missed measurements by more, nearly always falling short, and sometimes had the wrong sign. Among undoped semimetals it had the measured sign in CoSi, NbP, NbAs, TaAs and ScAs, but on r²SCAN's bands not in Fe₂VAl.", "Doping only moves the Fermi level in the static crystal's bands, which is crude at 10²¹ per cm³. Phonon drag and polarons are left out, and whether the crystal can be so doped or so heated isn't calculated."], "caution": "Some of these results are doubtful; see the notes after them.", "structure": {"cell": {"a": 6.509, "b": 3.841, "c": 7.263, "beta": 91.3}, "sites": [["Hf", "1a", 0, 0, 0], ["Zr", "1b", 0.0581, 0.5, 0.6204], ["Zr", "1b", 0.5495, 0.5, 0.4758], ["Ni", "1a", 0.8912, 0, 0.3632], ["Ni", "1b", 0.1407, 0.5, 0.2496], ["Ni", "1b", 0.6791, 0.5, 0.8605], ["Pd", "1a", 0.3814, 0, 0.7516], ["As", "1a", 0.2647, 0, 0.4018], ["As", "1a", 0.7689, 0, 0.6799], ["As", "1b", 0.2925, 0.5, 0.9546], ["As", "1b", 0.7671, 0.5, 0.1777]], "relaxed_in": "r²SCAN", "starting_structure": "a calculated one from the Open Quantum Materials Database"}, "values": {"net_doping_per_cm3": [1e+18, 1e+19, 1e+20, 1e+21], "seebeck_coefficient_microvolt_per_K": {"300 K": [-1, -1, -4, -30], "600 K": [-9, -10, -13, -40], "900 K": [-16, -16, -18, -39]}, "seebeck_coefficient_with_scattering_by_density_of_states_microvolt_per_K": {"300 K": [2, 2, 3, 27], "600 K": [14, 14, 15, 30], "900 K": [17, 17, 18, 27]}, "seebeck_coefficient_by_axis_microvolt_per_K": {"best conducting": {"300 K": [23, 23, 21, -35], "600 K": [33, 33, 31, -60], "900 K": [38, 38, 37, -72]}, "second": {"300 K": [-25, -25, -27, -10], "600 K": [-47, -47, -49, 3], "900 K": [-65, -65, -66, 18]}, "third": {"300 K": [-9, -9, -14, -46], "600 K": [-34, -35, -39, -67], "900 K": [-50, -51, -53, -73]}}, "conductivity_over_relaxation_time_1e18_per_ohm_m_s": {"300 K": [22, 22, 22, 27], "600 K": [24, 24, 24, 28], "900 K": [27, 27, 27, 29]}, "conductivity_over_relaxation_time_by_axis_1e18_per_ohm_m_s": {"best conducting": {"300 K": [29, 29, 28, 38], "600 K": [32, 32, 31, 37], "900 K": [36, 36, 36, 36]}, "second": {"300 K": [25, 25, 26, 26], "600 K": [27, 27, 28, 29], "900 K": [29, 29, 29, 33]}, "third": {"300 K": [12, 12, 12, 18], "600 K": [14, 14, 14, 18], "900 K": [16, 16, 16, 19]}}, "undoped_seebeck_coefficient_microvolt_per_K": {"300 K": -1, "600 K": -9, "900 K": -16}, "undoped_seebeck_coefficient_with_scattering_by_density_of_states_microvolt_per_K": {"300 K": 2, "600 K": 14, "900 K": 17}, "undoped_seebeck_coefficient_by_axis_microvolt_per_K": {"best conducting": {"300 K": 23, "600 K": 33, "900 K": 38}, "second": {"300 K": -25, "600 K": -47, "900 K": -65}, "third": {"300 K": -9, "600 K": -34, "900 K": -50}}, "undoped_conductivity_over_relaxation_time_1e18_per_ohm_m_s": {"300 K": 22, "600 K": 24, "900 K": 27}, "undoped_conductivity_over_relaxation_time_by_axis_1e18_per_ohm_m_s": {"best conducting": {"300 K": 29, "600 K": 32, "900 K": 36}, "second": {"300 K": 25, "600 K": 27, "900 K": 29}, "third": {"300 K": 12, "600 K": 14, "900 K": 16}}, "undoped_carriers_of_each_sign_per_cm3": {"300 K": 3.6e+20, "600 K": 4.9e+20, "900 K": 7.1e+20}, "fermi_level_above_the_conduction_band_bottom_eV": {"300 K": [0.13, 0.13, 0.14, 0.23], "600 K": [0.12, 0.12, 0.13, 0.21], "900 K": [0.11, 0.11, 0.11, 0.18]}, "conductivity_mass_in_electron_masses": {"300 K": [1.1, 1.1, 1.1, 1.4], "600 K": [1.3, 1.3, 1.3, 1.7], "900 K": [1.8, 1.8, 1.8, 2.1]}, "seebeck_mass_in_electron_masses": {"300 K": [1.3, 1.3, 1.3, 2.0], "600 K": [1.6, 1.6, 1.7, 2.0], "900 K": [1.9, 1.9, 1.9, 2.1]}, "highest_power_factor_over_relaxation_time_1e10_W_per_m_K2_s": {"300 K": 2.4, "600 K": 4.5, "900 K": 4.4}, "doping_at_that_power_factor_per_cm3": {"300 K": 1e+21, "600 K": 1e+21, "900 K": 1e+21}, "seebeck_coefficient_at_that_power_factor_microvolt_per_K": {"300 K": -30, "600 K": -40, "900 K": -39}, "overlap_of_these_bands_eV": 0.36}, "ground_state": {"method": "r²SCAN", "program": "dft", "energy_above_hull_meV_per_atom": 36, "magnetic_order": "none"}, "notes_on_the_results": {"notes": ["The undoped crystal's own electrons and holes change the coefficient by 10 μV/K or more up to 10²¹ per cm³ at 300 K, up to 10²¹ at 600 K and up to 10²¹ at 900 K, and the second set's often at heavier doping and lower temperature too. Those values hang on the overlap, and on giving electrons and holes the same relaxation time. r²SCAN can close a real gap. HSE06 gives these bands no gap.", "The bands have an overlap of 0.36 eV, against an overlap of 0.35 eV without spin–orbit coupling. A narrow gap or an overlap can change much with the method, and these results with it.", "Within 0.3 eV of their bottom, the conduction bands have minima at a point near k = (0.07, 0.01, 0.38) (2 valleys) and at the zone-boundary point k = (0, 0.5, 0.5) (one valley, 0.18 eV higher). Here k is in the reciprocal axes of the conventional cell. Valleys with a barrier of under 15 meV between them count as one.", "If the real crystal has a gap, even HSE06 may leave it too narrow or closed, since the structure was relaxed without one, which can move the bonds that set it.", "The undoped values hang on the overlap, and the coefficient above all on the assumption that electrons and holes have the same relaxation time. At 300, 600 and 900 K the two sets disagree even in its sign, so the bands alone don't settle it.", "The highest power factor is sought among the dopings of 10¹⁷ to 10²¹ per cm³ that give the coefficient the carriers' own sign, and leave the Fermi level within 0.5 eV of the overlap. At 300, 600 and 900 K it is still rising at one of those limits. At 300, 600 and 900 K its coefficient is under 100 μV/K in size, so the carriers' own conduction of heat would leave a poor thermoelectric."]}, "run_times": {"this_property": ["r²SCAN+SOC single point with band energies, 6 runs (11 atoms, 288 k-points): from 85 s (bands at 67 k-points) to 3.2 min (bands at 145 k-points) on 16 vCPUs (Intel Xeon), summing to 15 min.", "BoltzTraP2, band interpolation and Boltzmann transport (11 atoms, 24 bands, 649 irreducible k-points): 47 s on 4 vCPUs (AMD EPYC).", "BoltzTraP2, band interpolation and search for valleys (11 atoms, 24 bands, 649 irreducible k-points): 34 s on 4 vCPUs (AMD EPYC).", "Together these used 4.0 vCPU-hours."]}}